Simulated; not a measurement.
{"formula": "CdV2O(PO4)2", "space_group": "Pnma", "property": "Bader charges", "method": {"name": "r²SCAN+U (U = 1 eV on V), with Bader's analysis of the density", "program": "our DFT code", "known_error": "In our tests on over 100 crystals, our DFT code's and VASP's mean charges of an element differed by 0.01 e in the median, and by about 0.3 e at most, in perchlorates, where our DFT code's match a calculation with all the electrons."}, "notes": ["Sites are numbered by element in the order of the structure's list, and are given only where an element's atoms differ by 0.05 e or more.", "A Bader charge is not an oxidation state: in a salt it's usually smaller, and in an alloy it also counts how the atoms share the space.", "Our own script averages the atoms' charges, and gives any maximum of the density on a bond between two like atoms of a non-metal or metalloid to those atoms.", "The remaining notes are on the crystal's structure and ground state.", "In our tests on oxides, the gap in r²SCAN with a U missed measured ones by 0.5 eV on average, and was about as often too wide as too narrow.", "r²SCAN+U can choose the wrong magnetic order, or give one to a crystal that really has none."], "caution": "The crystal's structure or ground state is in some doubt; see the notes after the results.", "structure": {"cell": {"a": 14.393, "b": 6.315, "c": 7.25}, "sites": [["Cd", "4c", 0.2217, 0.25, 0.1236], ["V", "4a", 0, 0, 0], ["V", "4c", 0.1223, 0.25, 0.6512], ["P", "4c", 0.3074, 0.25, 0.6093], ["P", "4c", 0.4319, 0.25, 0.1288], ["O", "4c", 0.0005, 0.25, 0.5248], ["O", "4c", 0.0504, 0.25, 0.8733], ["O", "4c", 0.2349, 0.25, 0.4519], ["O", "4c", 0.2473, 0.25, 0.786], ["O", "4c", 0.481, 0.25, 0.3184], ["O", "8d", 0.1315, 0.5486, 0.1035], ["O", "8d", 0.1355, 0.5593, 0.6235]], "relaxed_in": "r²SCAN+U (U = 1 eV on V)", "starting_structure": "a measured one from the Crystallography Open Database"}, "values": {"mean_charges_e": {"Cd": 1.47, "V": 2.01, "P": 3.88, "O": -1.47}, "charges_of_unlike_sites_e": {"O1": -1.53, "O2": -1.22, "O3": -1.51, "O4": -1.5, "O5": -1.52, "O6": -1.49, "O7": -1.49}, "mean_basin_volumes_Å3": {"Cd": 15.0, "V": 8.2, "P": 2.8, "O": 14.2}}, "ground_state": {"method": "r²SCAN+U", "program": "our DFT code", "energy_above_hull_meV_per_atom": 0, "magnetic_order": "ferromagnetic", "kind_of_order_is_decided_in_this_method": false}, "notes_on_the_results": {"notes": ["The remaining notes are on the crystal's structure and ground state.", "The magnetic order is undecided, since the lowest states are too close to rank with confidence.", "The gap depends on the order: in r²SCAN+U and on the same k-points, another state, with opposed spins and no net moment, has a gap that is 0.17 eV wider."]}, "run_times": {"this_property": ["Our DFT code, r²SCAN+U single point with Bader charges (56 atoms, 64 k-points, spin-polarised): 2.7 min on 16 vCPUs (AMD EPYC)."]}}